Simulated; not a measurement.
{"formula": "Bi2(SO4)3", "space_group": "C2/c", "property": "vacancy", "of": {"defect": "Bi vacancy", "charge": 0}, "method": {"name": "r²SCAN supercell, relaxed in a fixed cell", "program": "dft", "known_error": "In 25 pure metals the vacancy's energy was 0.3 eV from the measured one on average and up to 1.1 eV off, and five vacancies other than O's in compounds with a gap were 0.2 to 1.1 eV too low; no alloy or metallic compound was checked, and of magnetic compounds only two oxides, whose O vacancies were 0.3 and 0.9 eV too high."}, "notes": ["Those differ slightly, which adds to the error of any difference between the runs, and can by itself fail a check.", "It is in a supercell of 102 atoms that repeats every 10.8 Å.", "In the compound the chemical potential of Bi is at most its element's, and wherever it is lower, the vacancy costs less by as much.", "Only the neutral defect was calculated, though in a crystal with a gap a charged one may cost less.", "The values leave out spin–orbit coupling.", "The remaining notes are on the crystal's structure and ground state.", "With spin–orbit coupling a gap in r²SCAN is usually too narrow, so it needn't be nearer the real one than the gap without."], "caution": "Some of these results are doubtful; see the notes after them.", "structure": {"cell": {"a": 17.425, "b": 6.807, "c": 8.354, "beta": 101.54}, "sites": [["Bi", "8f", 0.1498, 0.1051, 0.0526], ["S", "4e", 0, 0.9294, 0.25], ["S", "8f", 0.189, 0.4088, 0.6937], ["O", "8f", 0.0214, 0.1907, 0.8993], ["O", "8f", 0.0694, 0.0558, 0.2439], ["O", "8f", 0.1424, 0.409, 0.1659], ["O", "8f", 0.1516, 0.2544, 0.5847], ["O", "8f", 0.1982, 0.3521, 0.8697], ["O", "8f", 0.2286, 0.056, 0.3262]], "relaxed_in": "r²SCAN", "starting_structure": "a calculated one from the Materials Project"}, "values": {"formation_energy_with_its_atom_put_in_its_element_eV": 8.76, "the_same_with_no_atom_moved_eV": 9.68, "element_as": "rhombohedral Bi (space group R-3m)", "change_of_net_moment_muB": 1.0}, "ground_state": {"method": "r²SCAN", "program": "dft", "energy_above_hull_meV_per_atom": 0, "magnetic_order": "none"}, "notes_on_the_results": {"notes": ["Relaxing moves the nearest atoms: 7 O by between 0.24 Å inwards and 0.27 Å outwards. That counts only the distance from the site, and the whole move is up to 1.31 Å. The distances that shorten by 0.4 Å or more, to under 3.6 Å, are 1 O–O from 2.86 to 1.45 Å, 1 Bi–O from 2.89 to 2.39 Å, 1 O–S from 3.19 to 2.50 Å, 1 O–S from 4.18 to 2.73 Å, 1 O–S from 3.90 to 3.47 Å, 1 O–O from 3.63 to 2.97 Å and 7 more, which may include new bonds. One further O atom moves by 1.3 Å.", "The crystal's gap in r²SCAN is 5.03 eV, and the vacancy leaves 2.0 empty states in it, about 4.5 eV above the valence band, and 1.0 empty states about 0.3 eV above the valence band. Further empty levels lie down to about 0.2 eV under the conduction band.", "Many real oxides, nitrides and halides trap a hole on one or two anions beside a cation's vacancy, and a functional without exact exchange tends to spread it. So such a vacancy's empty levels may lie much deeper in the gap, and nothing here shows that it is a shallow acceptor.", "A learned potential (PET-OMat) gave DFT its first guess. It also pushed the atoms around this vacancy to look for other minima, and the lowest that it reached in that way led DFT to the form that counts. Such a search can miss a still lower one. Four further starting structures for DFT had a new bond between two of the vacancy's anions. Those gave no clearly lower form. Also relaxed: the same site from its first guess, 0.33 eV higher (its largest move is O's 0.40 Å); the same site from a starting structure with bonded anions, 1.57 eV higher (its largest move is O's 1.07 Å and its shortest new contact is O–O at 1.61 Å).", "The remaining notes are on the crystal's structure and ground state.", "Learned potentials relaxed some other structures of this formula and put them higher, and DFT didn't calculate them, so one may still be lower.", "Without spin–orbit coupling, a wide gap in r²SCAN of an oxide of Bi is typically within about 10% of the measured edge of absorption."]}, "run_times": {"this_property": ["The learned potential PET-OMat, relaxations of a supercell with a vacancy (101 atoms, 1 defect position): 4.9 min on 16 vCPUs (AMD EPYC).", "r²SCAN relaxation in a fixed cell, 15 runs (4 k-points): from 39 s (101 atoms, 7 steps) to 4.3 min (101 atoms, spin-polarised, 24 steps) on 16 vCPUs (AMD EPYC), summing to 34 min.", "r²SCAN single point, 17 runs: from 18 s (34 atoms, 36 k-points) to 2.4 min (101 atoms, 12 k-points, spin-polarised) on 16 vCPUs, summing to 14 min.", "r²SCAN single point (34 atoms, 12 k-points): 18 s on 4 vCPUs (AMD EPYC).", "r²SCAN single point, 10 runs (101 atoms, 4 k-points, spin-polarised): 1.9 to 4.2 min each on 16 vCPUs (AMD EPYC), summing to 30 min.", "Together these used 22 vCPU-hours.", "Its runs, timed or not, include those on the perfect crystal, but not any shared ones behind its element's energy."]}}